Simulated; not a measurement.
{"formula": "Rh6Ga2B", "space_group": "Fm-3m", "property": "orbital make-up of the electronic states", "method": {"name": "r²SCAN, with Löwdin's projections of the states", "program": "our DFT code", "known_error": "In our tests on 61 crystals, our DFT code and VASP agreed within 0.05 eV on a centre and 1 point on a share nine times in ten, but another choice of orbitals often changes a share by 10 to 60% of itself, and typically moves a centre by 0.1 eV, or by 0.3 for an early metal's d and 0.7 for a metal's p."}, "notes": ["Our DFT code projects the states on free atoms' orbitals, made orthogonal by Löwdin's method, and our own script averages over energy, so counts and shares are approximate.", "A shell's centre is the mean energy of the middle 80% of its filled states, over all its element's atoms, and its marks are the means around their 10% and 90% points. Its count includes its share of the bonds, so a formally empty shell has one too.", "Energies are from the Fermi level, and states are counted down to −12 eV, or −17 for Ga 4s, Ga 4p and B 2p. A shell may have gaps between its marks, so its centre is a mean and needn't be a level. Weight in a distant band can pull a mark far out, and the centre too.", "Densities of states are of both spins, and are converged to about 5%, except beside narrow peaks and in dips. Those at the Fermi level are averaged over about 0.1 eV, so beside a steep edge they take in its tail.", "The rest of the states lies in shells that aren't named, such as most elements' outer s, or in no orbital, as between the atoms. Most metals' empty p shells aren't projected on, so their neighbours' counts and shares take in part of that weight."], "structure": {"cell": {"a": 7.825}, "sites": [["Rh", "24e", 0.2579, 0, 0], ["Ga", "8c", 0.25, 0.25, 0.25], ["B", "4a", 0, 0, 0]], "relaxed_in": "r²SCAN", "starting_structure": "a calculated one from the Alexandria database"}, "values": {"filled_shells": {"Rh 4d": {"electrons_per_atom": 8.2, "centre_eV": -2.69, "lower_mark_eV": -5.4, "upper_mark_eV": -0.7}, "Ga 4s": {"electrons_per_atom": 1.1, "centre_eV": -7.03, "lower_mark_eV": -8.2, "upper_mark_eV": -1.9}, "Ga 4p": {"electrons_per_atom": 2.0, "centre_eV": -3.73, "lower_mark_eV": -6.1, "upper_mark_eV": -1.4}, "B 2p": {"electrons_per_atom": 2.3, "centre_eV": -5.2, "lower_mark_eV": -6.8, "upper_mark_eV": -1.9}}, "states_at_the_fermi_level_per_eV_per_atom": 0.66, "mean_states_per_eV_per_atom_in_ranges_from_the_fermi_level": {"−1.5 to 0 eV": 1.19, "−0.3 to 0 eV": 0.81, "0 to 0.3 eV": 0.59, "0 to 1.5 eV": 0.4}, "shares_at_the_fermi_level_percent": {"Rh 4d": 76, "Ga 4s": 7, "Ga 4p": 4, "B 2p": 3, "the rest": 10}, "states_at_the_fermi_level_per_eV_per_atom_of_its_element": {"Rh 4d": 0.75, "Ga 4s": 0.21, "Ga 4p": 0.11, "B 2p": 0.16}}, "ground_state": {"method": "r²SCAN", "program": "our DFT code", "energy_above_hull_meV_per_atom": 49, "magnetic_order": "none"}, "notes_on_the_results": {"notes": ["Within 1.5 eV of the Fermi level the density of states, per eV and atom and averaged over about 0.1 eV, is highest (1.96) at −0.90 eV. It stays above half of that from −1.18 to −0.53 eV. Within 1.5 eV of the Fermi level it is lowest (0.069) at +1.15 eV."]}, "run_times": {"this_property": ["Our DFT code, r²SCAN single point with density of states (9 atoms, 8×8×8 k-mesh, 15×15×15 k-mesh for the density of states): 24 s on 4 vCPUs (AMD EPYC)."]}}